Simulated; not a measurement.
{"formula": "Mg2Pb", "space_group": "Fm-3m", "property": "the elastic constants, and the bulk, shear and Young's moduli", "method": {"name": "small strains, starting from the crystal as relaxed in PBE+D3", "program": "our DFT code", "run_in": "PBE+D3", "as_run": ["Our DFT code strained the relaxed crystal, in PBE+D3."], "in_general": "The cell is strained slightly along each independent direction, its atoms are relaxed, and the elastic constants are read from the stresses, in the ground state's own method and magnetic order. The moduli are Hill's means for a dense polycrystal at 0 K. They say how a perfect crystal gives at first, and nothing of when it yields or breaks. Our DFT code, VASP or ABINIT gives the forces and stresses, and our own scripts fit the constants to them. Outside our DFT code they also relax the atoms, and they correct VASP's stress for its cutoff."}, "notes": ["Our DFT code strained the relaxed crystal, in PBE+D3."], "structure": {"cell": {"a": 6.802}, "sites": [["Mg", "8c", 0.25, 0.25, 0.25], ["Pb", "4a", 0, 0, 0]], "relaxed_in": "PBE+D3", "starting_structure": "a measured one from the Crystallography Open Database"}, "values": {"bulk_modulus_in_GPa": 40, "shear_modulus_in_GPa": 26, "Young's_modulus_in_GPa": 64}, "notes_on_the_results": {"notes": ["Elastic constants in GPa (atoms relaxed under strains of about 2%): C₁₁ = 68.2, C₁₂ = 26.0, C₄₄ = 29.4.", "A polycrystal, by Hill's mean: bulk modulus 40.1 GPa, shear modulus 25.7 GPa, Young's modulus 63.6 GPa, Poisson's ratio 0.24."]}, "run_times": {"this_calculation": ["Our DFT code, PBE+D3 relaxation in a fixed cell for the elastic constants, 2 runs (3 atoms, 15×15×15 k-mesh, 3 steps): 7 to 23 s each on 16 vCPUs (Intel Xeon)."]}}